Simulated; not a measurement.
{"formula": "InSnMoO6", "space_group": "P4_2nm", "property": "refractive index and optical absorption", "method": {"name": "r²SCAN+U by independent particles, moved to HSE06's gap, without excitons, local fields, phonons or spin–orbit coupling", "program": "dft", "known_error": "We have no test on magnets, and in our tests on 54 other crystals with direct gaps over 1.2 eV, it missed the refractive index measured below the gap by 3% on average."}, "notes": ["Those differ slightly, which adds to the error of any difference between the runs, and can by itself fail a check.", "In a magnet one shift for all transitions is crude, and those within an ion's own shell, which colour many such crystals, are missing.", "Spin–orbit coupling, which is left out, may change the gap and this spectrum.", "The onsets share the error of HSE06's gap. In our one test on a magnet of a 4d or 5d metal HSE06's gap was about 2 eV wider than the measured one, and in 44 magnetic insulators of 3d metals it missed by 0.7 eV on average.", "Coordinates of k are in the reciprocal axes of the conventional cell.", "The remaining notes are on the crystal's structure and ground state.", "The gap in r²SCAN+U may be too narrow, but a U on Mo or W can also open a gap in a crystal that is really a metal.", "r²SCAN+U can choose the wrong magnetic order, or give one to a crystal that really has none.", "A U can give moments to a compound with one d electron that really has none, as it does the metal SrVO₃, and VO₂, whose ions really pair."], "caution": "Some of these results are doubtful; see the notes after them.", "values": {"refractive_index_at_long_wavelengths": 2.28, "electronic_permittivity": 5.18, "refractive_index_at_589_nm": 2.41, "refractive_index_at_589_nm_by_polarisation": {"across c": 2.38, "along c": 2.47}, "birefringence_at_long_wavelengths": 0.09, "birefringence_at_589_nm": 0.097, "abbe_number": null, "onset_of_direct_absorption_at_1_per_μm_eV": 3.18, "onset_above_band_gap_eV": 0.88, "onset_of_direct_absorption_at_10_per_μm_eV": 3.45, "direct_absorption_at_589_nm_per_μm": 0, "efficiency_of_an_ideal_solar_cell_0.5_μm_thick_by_direct_absorption_percent": 6.2}, "structure": {"cell": {"a": 4.729, "c": 9.691}, "sites": [["In", "2a", 0, 0, 0], ["Sn", "2a", 0, 0, 0.3337], ["Mo", "2a", 0, 0, 0.666], ["O", "4c", 0.1852, 0.1852, 0.5061], ["O", "4c", 0.1961, 0.1961, 0.8237], ["O", "4c", 0.2116, 0.2116, 0.1742]], "relaxed_in": "r²SCAN+U (U = 2.7 eV on Mo)", "starting_structure": "a calculated one from the Alexandria database"}, "ground_state": {"method": "r²SCAN+U", "program": "dft", "energy_above_hull_meV_per_atom": 18, "magnetic_order": "antiferromagnetic"}, "notes_on_the_results": {"notes": ["Every transition is moved up by 0.34 eV, which makes the least direct gap 2.33 eV, as in HSE06. The band gap in HSE06 is 2.29 eV, and without phonons nothing is absorbed between the two.", "The transition across r²SCAN+U's least direct gap, at a point near k = (0.31, 0.31, 0), is weak: its Kane energy 2|p|²/m is 0.02 eV, as a mean over polarisations (0.00 across c and 0.06 along c). No transition at that point up to 3.0 eV higher has a mean Kane energy of 1 eV.", "Direct absorption that is under 1 per μm, but can still matter in a thick piece, begins at the least direct gap of 2.33 eV.", "Some polarisation reaches 1 per μm at 3.15 eV, and at 3.38 eV all of them do, a spread of 0.23 eV. By axis, it is first reached at 3.32 eV across c and 3.15 eV along c. In between, the strongest absorption falls back to 0.95 per μm, at 3.31 eV.", "Up to 9 eV, the mean ε₂, smoothed, has peaks of 6.3 at 4.2 eV and 5.6 at 4.8 eV.", "The mean index rises by 0.1164 from 656 to 486 nm, for an Abbe number of 12.1, which doesn't count, since the crystal absorbs at or near those wavelengths.", "Sunlight (AM1.5G) offers 9.1 mA/cm² above the band gap of 2.29 eV, of which a film 500 nm thick on a mirror, with no reflection at its front, absorbs 3.4. With only the radiative loss of a perfect absorber with that gap, a film's efficiency would be 6.2%.", "HSE06 can hold up moments and open a false gap in a compound of a 4d or 5d metal that is really a metal, as many ruthenates and molybdates are."]}, "run_times": {"this_property": ["HSE06 single point with band energies (18 atoms, 75 k-points, bands at 8 k-points, spin-polarised): 92 s on 16 vCPUs (AMD EPYC).", "PBEsol+U single point, 2 runs (18 atoms, 18 k-points, spin-polarised): 15 to 16 s each on 4 vCPUs (AMD EPYC).", "PBEsol+U search for the lowest filling of the orbitals (18 atoms, 18 k-points, spin-polarised, light settings): 71 s on 4 vCPUs (AMD EPYC).", "HSE06 single point with band energies (18 atoms, 75 k-points, bands at 11 k-points, spin-polarised): 8.0 min on 16 vCPUs (AMD EPYC).", "r²SCAN+U single point with independent-particle optics, 2 runs (18 atoms, 192 k-points, spin-polarised): 46 s (1 k-point for the optics, 35 empty bands) and 14 min (60 empty bands) on 16 vCPUs (AMD EPYC).", "Together these used 6.5 vCPU-hours."]}}